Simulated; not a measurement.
{"formula": "LaIn2Sb", "space_group": "P4/mmm", "property": "electric field gradients and quadrupole couplings", "method": {"name": "r²SCAN+rVV10", "program": "dft", "known_error": "In our tests on 74 crystals, 83 quadrupole couplings of various elements lay typically 10% from the measured ones, and within 25% four times in five, though small ones can be far off."}, "notes": ["The gradients are for atoms at rest. Vzz is the tensor's principal value of largest size. A coupling is the size of eQVzz/h, for the isotope's tabulated quadrupole moment Q (Stone, IAEA, INDC(NDS)-0833, 2021).", "Spin–orbit coupling is left out, which can move the gradients at and beside In and Sb. In our tests it moved some heavy elements' by next to nothing, and Bi's in Bi₂Se₃ by over half."], "caution": "Some of these results are doubtful; see the notes after them.", "values": {"sites": {"La": {"Vzz_1e21_V_per_m2": 2.0, "asymmetry": 0.0, "isotope": "139La", "quadrupole_coupling_size_MHz": 9.97, "highest_NQR_line_MHz": 2.14}, "In": {"Vzz_1e21_V_per_m2": -12.7, "asymmetry": 0.56, "isotope": "115In", "quadrupole_coupling_size_MHz": 237, "highest_NQR_line_MHz": 38.4}, "Sb": {"Vzz_1e21_V_per_m2": 22.8, "asymmetry": 0.0, "Vzz_axis": "along c", "isotope": "121Sb", "quadrupole_coupling_size_MHz": 299, "highest_NQR_line_MHz": 89.8}}}, "structure": {"cell": {"a": 4.688, "c": 4.95}, "sites": [["La", "1a", 0, 0, 0], ["In", "2e", 0, 0.5, 0.5], ["Sb", "1c", 0.5, 0.5, 0]], "relaxed_in": "r²SCAN+rVV10", "starting_structure": "a calculated one from the Alexandria database"}, "ground_state": {"method": "r²SCAN+rVV10", "program": "dft", "energy_above_hull_meV_per_atom": 70, "magnetic_order": "none"}, "notes_on_the_results": {"notes": ["By Löwdin's projections, Sb's p orbital along the axis of Vzz holds 0.99 electrons, and the two across it 1.17 each on average. These counts move charge from anions to cations, so they compare only between sites with like neighbours, and to about 0.03 electron. In our tests an imbalance of under 0.2 electron followed the gradient poorly.", "At La and In, a coarser mesh of k-points may change the gradient by up to a quarter, or by 0.04 × 10²¹ V/m² where it is small."]}, "run_times": {"this_property": ["r²SCAN+rVV10 single point with electric field gradients, 2 runs (4 atoms): 9 s (3,564 k-points) and 19 s (9,248 k-points) on 16 vCPUs (AMD EPYC).", "r²SCAN+rVV10 single point (4 atoms, 1,936 k-points): 25 s on 4 vCPUs (AMD EPYC).", "Together these used 9.1 vCPU-minutes."]}}